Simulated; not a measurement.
{"material": "amorphous SiO₂/largely crystalline HfO₂ with an oxide layer of Al", "family": "dipole layers between amorphous silica and largely crystalline hafnia", "design": {"dopant": "Al", "codopant": null, "share": 50}, "added_cations_1e14_per_cm2": {"Al": 7.26}, "method": "Learned potentials made this structure. NEP89 quenched the two films, and PET-MAD relaxed them, and then, with every mass set to 25 u, melted the middle of the stack at 5000 K, held it at 3200 K for 4.5 ps, cooled it to 1400 K in 9 ps and then to 100 K, and relaxed it. r²SCAN at 500 eV (PAW, Γ point, dipole correction) then relaxed it for up to 12 steps, towards 0.12 eV/Å. Atoms tagged 0 stayed where the potentials put them, and those tagged 2 moved as one body. The undoped stacks' and crystalline oxides' values were calculated beforehand in the DFT code, with the same PAW files. A threshold shift is the vacuum step of a blank, which is the same stack with a layer of HfO₂, less this stack's.", "check_against_measurements": "This method missed its check: for six elements, differences between mean shifts were 0.32 V off, where 0.25 was allowed and predicting no change gives 0.44. That supports a large change's direction, and not its size. The other quantities are unchecked. Measured with Al alone, in other stacks: +40 mV for each 10¹⁴/cm² (Suarez-Segovia et al., IEEE Electron Device Letters), and +0.12 V for 0.56 nm of its oxide (Zheng et al., IEEE Transactions on Electron Devices, 2022).", "limits": "There is no silicon channel, gate metal or fixed charge, and the layer was put at the interface by hand. The potentials have no explicit long-range electrostatics. PET-MAD's energies favour large dipoles more than r²SCAN's do, so it probably exaggerates differences between layers. The slab's free faces can set its gap. The melt's height is fixed by an assumed volume for each oxide, which the added thickness mostly repeats.", "note": "This is one small glass. Its step scatters from glass to glass by 0.6 to 1.2 V, depending on the layer, so only the mean of many is a prediction. A state's shares are as the DFT code divides it among the atoms, and another division would give other shares.", "zero_of_the_shifts": "The blank only adds HfO₂ to HfO₂, which should shift nothing, yet its vacuum step lies 0.26 ± 0.05 V from that of the stack with no layer, for an unknown cause. So the zero of these shifts is unsure by about that much, and those from the blank were mostly more negative than the measured ones.", "threshold_shift_of_all_cells_V": {"mean": 0.183, "standard_error": 0.08, "cells": 128, "mean_from_the_stack_with_no_layer": 0.448}, "r2SCAN": {"vacuum_step_hafnia_less_silica_eV": -0.951, "slab_gap_eV": 3.983, "highest_filled_state_shares": {"O": 0.96, "Si": 0.0, "Hf": 0.04, "Al": 0.0}, "lowest_empty_state_shares": {"O": 0.5, "Si": 0.02, "Hf": 0.39, "Al": 0.08}, "threshold_shift_V": -0.344, "largest_force_left_eV_per_angstrom": 0.08, "dopants": {"Al": {"effective_coordination_number": 4.17, "oxygen_bond_angstrom": 1.783, "share_of_its_oxygens_on_Si": 0.4, "share_of_its_oxygens_on_Hf": 0.67}}, "Si_O_Si_bridges": 38, "oxygens_on_one_Si": 20, "O_O_bonds": 0}, "structure_from_the_learned_potentials": {"cell_angstrom": [10.5, 10.5, 28.0], "elements": "O O Si O O O O Si O O O Si O O O Si O Si Si O O O O O O O Si O Si Si O O O Si O O Si O Si O Si O O O O Si O O Si O Si O O O O Si O O Si O O Si Si O O Si Si O Si Si O O O O Hf O O O O O O O O O Hf Hf O Hf Hf O O Hf O Hf O O O Hf O Hf Hf O O O O O O Hf Hf O O O Hf Hf O O Hf O Hf O O Hf O O O Hf O O O O Hf Hf O Hf O O O Hf O O O O Hf Hf O Al Al Al O O Al O O O O Al Al O Al O O O O Al", "tags": "10001001100001100100101100100110101011111001100111110011100001001111001122121112221222121112211211212121222122111212121122221221111222112111212111111111111111111111", "positions_angstrom": [[6.364, 8.443, 9.69], [10.329, 9.98, 5.247], [3.38, 1.358, 5.95], [6.757, 5.049, 8.144], [0.852, 9.411, 9.658], [6.169, 8.656, 5.447], [4.841, 9.188, 7.629], [4.888, 9.145, 13.027], [5.626, 2.143, 12.202], [3.032, 5.545, 5.022], [8.821, 7.913, 5.323], [7.364, 7.682, 5.99], [7.902, 3.769, 6.175], [8.862, 7.319, 9.868], [1.8, 2.564, 9.199], [0.332, 0.782, 6.065], [10.494, 8.426, 7.355], [3.452, 2.446, 8.905], [10.331, 9.633, 8.444], [9.469, 2.91, 8.171], [9.946, 5.558, 11.577], [4.723, 3.605, 8.771], [4.746, 6.542, 8.475], [3.996, 1.516, 10.125], [10.488, 4.592, 6.467], [1.016, 7.548, 5.056], [0.266, 3.231, 9.273], [3.54, 8.05, 5.684], [9.413, 3.357, 6.61], [5.177, 6.083, 12.114], [0.137, 4.765, 15.943], [0.295, 0.471, 7.669], [10.2, 3.109, 10.78], [10.304, 8.426, 5.725], [5.473, 7.736, 12.427], [1.853, 0.997, 5.63], [0.881, 8.428, 13.092], [7.852, 6.999, 12.196], [0.492, 3.551, 14.903], [6.15, 9.702, 13.891], [8.941, 9.415, 16.039], [9.912, 2.078, 5.743], [6.963, 6.157, 5.687], [5.54, 5.442, 10.649], [0.734, 4.769, 8.922], [3.625, 4.202, 5.788], [1.872, 6.428, 7.187], [10.315, 10.104, 16.528], [7.868, 8.329, 9.062], [3.736, 8.481, 9.835], [5.384, 5.12, 9.042], [8.71, 9.18, 14.491], [3.558, 1.579, 7.557], [3.666, 2.724, 5.098], [4.368, 10.256, 11.996], [4.951, 8.139, 8.877], [7.646, 10.117, 16.789], [4.324, 0.111, 5.483], [2.386, 6.914, 5.704], [5.187, 4.408, 6.155], [7.48, 7.823, 7.59], [9.23, 6.996, 11.417], [4.714, 9.126, 6.028], [2.556, 3.998, 7.011], [2.138, 8.405, 12.051], [9.755, 4.016, 12.073], [4.262, 1.392, 11.708], [2.048, 3.117, 15.176], [6.7, 4.818, 6.532], [1.29, 4.928, 7.423], [0.286, 3.804, 13.337], [8.77, 9.689, 8.937], [6.349, 5.611, 22.914], [1.099, 8.365, 21.153], [7.424, 7.718, 13.944], [1.091, 5.637, 20.962], [3.748, 8.6, 14.142], [8.302, 3.6, 12.623], [0.615, 2.35, 17.976], [4.603, 8.367, 21.142], [4.602, 0.392, 20.956], [6.35, 0.361, 22.909], [2.891, 9.514, 19.218], [2.847, 5.612, 22.908], [9.852, 9.485, 21.451], [8.098, 1.648, 22.546], [2.517, 4.341, 19.154], [8.098, 6.897, 22.544], [9.566, 3.667, 17.652], [10.046, 9.111, 19.23], [2.115, 0.916, 16.638], [4.599, 1.65, 22.54], [4.598, 3.116, 21.151], [2.608, 2.732, 17.748], [5.918, 4.345, 19.054], [9.849, 8.05, 22.978], [10.089, 8.196, 12.142], [8.075, 8.997, 18.754], [6.347, 8.052, 22.965], [4.231, 5.553, 18.876], [4.599, 6.902, 22.535], [4.609, 9.586, 16.71], [6.347, 2.802, 22.975], [6.312, 9.82, 19.311], [1.095, 3.113, 21.15], [9.846, 5.608, 22.914], [8.105, 8.362, 21.153], [1.417, 8.383, 18.426], [9.844, 4.232, 21.444], [9.846, 2.8, 22.971], [8.559, 5.342, 17.339], [6.241, 4.776, 16.097], [4.532, 0.076, 18.754], [2.846, 4.233, 21.444], [5.384, 1.435, 17.354], [2.852, 8.051, 22.965], [7.016, 6.539, 16.892], [9.852, 0.359, 22.922], [6.515, 3.349, 13.473], [3.67, 6.318, 15.266], [2.847, 2.801, 22.971], [2.852, 9.484, 21.44], [8.105, 0.386, 20.966], [4.6, 5.637, 20.958], [2.533, 6.832, 19.112], [1.097, 1.648, 22.542], [2.854, 0.36, 22.907], [1.212, 7.14, 14.038], [8.474, 6.491, 15.099], [4.917, 6.804, 17.552], [5.939, 0.389, 15.632], [6.349, 4.233, 21.445], [8.096, 3.108, 21.151], [1.096, 6.899, 22.542], [3.003, 1.981, 12.52], [10.207, 4.476, 19.298], [8.097, 5.636, 20.962], [6.278, 3.215, 17.436], [8.029, 2.548, 17.903], [8.925, 8.015, 16.92], [1.095, 0.39, 20.962], [3.491, 1.75, 19.036], [6.356, 9.485, 21.44], [2.571, 9.97, 15.342], [10.074, 2.359, 15.586], [1.123, 5.588, 19.165], [4.313, 7.818, 16.205], [2.238, 8.864, 10.425], [3.608, 5.981, 12.448], [0.465, 6.617, 17.794], [4.533, 4.843, 15.556], [7.205, 7.326, 18.696], [6.724, 2.16, 15.139], [1.108, 9.772, 14.004], [2.409, 8.414, 16.607], [2.918, 6.881, 13.755], [9.783, 6.33, 16.414], [6.045, 7.63, 15.472], [3.321, 2.405, 14.154], [4.022, 0.863, 14.79], [4.028, 4.114, 17.13], [6.082, 5.35, 13.24], [4.543, 3.602, 14.356], [0.376, 1.21, 16.647]]}, "structure_after_r2SCAN": {"cell_angstrom": [10.5, 10.5, 28.0], "elements": "O O Si O O O O Si O O O Si O O O Si O Si Si O O O O O O O Si O Si Si O O O Si O O Si O Si O Si O O O O Si O O Si O Si O O O O Si O O Si O O Si Si O O Si Si O Si Si O O O O Hf O O O O O O O O O Hf Hf O Hf Hf O O Hf O Hf O O O Hf O Hf Hf O O O O O O Hf Hf O O O Hf Hf O O Hf O Hf O O Hf O O O Hf O O O O Hf Hf O Hf O O O Hf O O O O Hf Hf O Al Al Al O O Al O O O O Al Al O Al O O O O Al", "tags": "10001001100001100100101100100110101011111001100111110011100001001111001122121112221222121112211211212121222122111212121122221221111222112111212111111111111111111111", "positions_angstrom": [[6.332, 8.456, 9.684], [10.329, 9.98, 5.247], [3.38, 1.358, 5.95], [6.757, 5.049, 8.144], [0.849, 9.418, 9.66], [6.169, 8.656, 5.447], [4.841, 9.188, 7.629], [4.63, 8.932, 12.969], [5.453, 1.912, 12.275], [3.032, 5.545, 5.022], [8.821, 7.913, 5.323], [7.364, 7.682, 5.99], [7.902, 3.769, 6.175], [8.756, 7.208, 9.807], [1.802, 2.57, 9.216], [0.332, 0.782, 6.065], [10.494, 8.426, 7.355], [3.454, 2.439, 8.907], [10.331, 9.633, 8.444], [9.469, 2.91, 8.171], [9.68, 5.388, 11.561], [4.723, 3.605, 8.771], [4.756, 6.538, 8.436], [3.991, 1.46, 10.09], [10.488, 4.592, 6.467], [1.016, 7.548, 5.056], [0.252, 3.216, 9.273], [3.54, 8.05, 5.684], [9.413, 3.357, 6.61], [4.97, 5.896, 12.061], [-0.204, 4.407, 15.877], [0.295, 0.471, 7.669], [10.088, 3.008, 10.73], [10.304, 8.426, 5.725], [5.22, 7.543, 12.343], [1.853, 0.997, 5.63], [0.66, 8.211, 12.998], [7.611, 6.864, 12.085], [0.2, 3.228, 14.82], [5.874, 9.455, 13.865], [8.598, 9.063, 15.983], [9.912, 2.078, 5.743], [6.963, 6.157, 5.687], [5.46, 5.361, 10.614], [0.729, 4.757, 8.925], [3.625, 4.202, 5.788], [1.872, 6.428, 7.187], [9.955, 9.773, 16.477], [7.838, 8.318, 9.062], [3.674, 8.403, 9.8], [5.368, 5.111, 9.008], [8.415, 8.808, 14.434], [3.558, 1.579, 7.557], [3.666, 2.724, 5.098], [4.136, 10.063, 11.935], [4.929, 8.13, 8.87], [7.293, 9.766, 16.706], [4.324, 0.111, 5.483], [2.386, 6.914, 5.704], [5.187, 4.408, 6.155], [7.48, 7.823, 7.59], [9.016, 6.843, 11.361], [4.714, 9.126, 6.028], [2.556, 3.998, 7.011], [1.943, 8.131, 11.975], [9.515, 3.837, 12.025], [4.105, 1.216, 11.673], [1.756, 2.798, 15.104], [6.7, 4.818, 6.532], [1.29, 4.928, 7.423], [0.045, 3.591, 13.275], [8.774, 9.656, 8.96], [6.003, 5.175, 22.83], [0.752, 7.929, 21.069], [7.1, 7.375, 13.884], [0.744, 5.201, 20.878], [3.488, 8.332, 14.047], [8.059, 3.396, 12.578], [0.279, 2.019, 17.822], [4.256, 7.93, 21.058], [4.255, -0.045, 20.873], [6.003, -0.076, 22.825], [2.564, 9.09, 19.142], [2.5, 5.176, 22.824], [9.505, 9.048, 21.367], [7.751, 1.212, 22.462], [2.172, 3.943, 19.07], [7.751, 6.46, 22.46], [9.226, 3.316, 17.577], [9.709, 8.7, 19.157], [1.782, 0.57, 16.547], [4.252, 1.213, 22.456], [4.251, 2.679, 21.067], [2.281, 2.352, 17.661], [5.577, 3.961, 18.943], [9.502, 7.613, 22.894], [9.872, 8.046, 12.056], [7.729, 8.618, 18.707], [6.0, 7.616, 22.882], [3.886, 5.158, 18.796], [4.252, 6.465, 22.451], [4.26, 9.262, 16.612], [6.0, 2.366, 22.891], [5.952, 9.418, 19.228], [0.748, 2.676, 21.067], [9.5, 5.171, 22.83], [7.758, 7.925, 21.069], [1.077, 7.991, 18.344], [9.498, 3.795, 21.36], [9.499, 2.364, 22.887], [8.204, 4.975, 17.248], [5.891, 4.452, 15.979], [4.173, -0.298, 18.708], [2.499, 3.797, 21.36], [5.032, 1.099, 17.332], [2.506, 7.615, 22.881], [6.663, 6.188, 16.822], [9.506, -0.077, 22.839], [6.282, 3.168, 13.521], [3.348, 6.029, 15.148], [2.5, 2.365, 22.887], [2.505, 9.048, 21.356], [7.758, -0.05, 20.882], [4.254, 5.2, 20.874], [2.187, 6.431, 19.03], [0.751, 1.212, 22.459], [2.507, -0.076, 22.824], [0.955, 6.904, 13.92], [8.142, 6.129, 15.02], [4.559, 6.417, 17.46], [5.625, 0.095, 15.597], [6.002, 3.797, 21.361], [7.749, 2.672, 21.067], [0.749, 6.462, 22.458], [2.792, 1.765, 12.417], [9.856, 4.085, 19.225], [7.75, 5.2, 20.878], [5.967, 2.855, 17.309], [7.704, 2.178, 17.803], [8.583, 7.658, 16.859], [0.748, -0.046, 20.878], [3.077, 1.338, 18.979], [6.009, 9.048, 21.356], [2.317, 9.65, 15.294], [9.778, 1.994, 15.397], [0.784, 5.193, 19.09], [3.988, 7.478, 16.138], [2.185, 8.763, 10.423], [3.401, 5.725, 12.34], [0.115, 6.224, 17.724], [4.166, 4.546, 15.502], [6.844, 6.956, 18.624], [6.401, 1.908, 15.171], [0.879, 9.541, 13.921], [2.086, 8.065, 16.533], [2.652, 6.626, 13.617], [9.433, 5.966, 16.342], [5.722, 7.327, 15.424], [3.047, 2.131, 14.072], [3.733, 0.6, 14.737], [3.683, 3.757, 17.038], [5.872, 5.192, 13.217], [4.243, 3.365, 14.245], [0.045, 0.87, 16.502]]}, "run_times": ["melt and quench of 2 cells with the learned potential PET-MAD, 64 runs (164 atoms): 2,243 to 5,578 s each on 4 vCPUs (AMD EPYC, Intel Xeon).", "r²SCAN relaxation, 128 runs (164 atoms): 92 to 671 s each on 16 vCPUs (AMD EPYC, Intel Xeon).", "HSE06 single point, 4 runs (164 atoms): 344 to 856 s each on 16 vCPUs (AMD EPYC, Intel Xeon)."]}